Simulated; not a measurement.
{"formula": "Ra2CrUO6", "space_group": "Fm-3m", "property": "effective masses", "method": {"name": "r²SCAN+U without spin–orbit coupling or phonons, as the bare bands' conductivity masses, averaged over each edge's carriers at 300 K", "program": "The DFT code and BoltzTraP2 26.3.1"}, "notes": ["The distance to the next band is the least at one k-point, among the states within 0.1 eV of the edge.", "A density-of-states mass is that of one band with both spins which would hold as many carriers.", "The moments are held in their order, which a real crystal may have lost at 300 K. Another order, even of nearly the same energy, can halve or double a heavy mass.", "Values are capped at 50 mₑ. A heavier mass is only rough, and the interpolation's noise can make it far too light.", "These masses can depend strongly on the U, and with the same U two codes differed by a quarter in one of our tests. Real carriers in such a crystal may hop as small polarons, which are left out.", "In reality an actinide's 5f bands are much changed by spin–orbit coupling and by correlation, which are left out, so the figures for any edge that is made of them are only a rough guide.", "The remaining notes are on the crystal's structure and ground state.", "Nearly all the compounds of Ra from which the hull is built are copies of like elements' compounds, so a missing competing phase is likelier than usual.", "The ground state's moments on uranium are the spins alone, without the orbital moments that spin–orbit coupling brings. The real moments on uranium, and their order, may be quite different, or they may vanish.", "In our tests on oxides, the gap in r²SCAN with a U missed measured ones by 0.5 eV on average, and was about as often too wide as too narrow.", "With spin–orbit coupling a gap in r²SCAN+U is usually too narrow, so it needn't be nearer the real one than the gap without.", "r²SCAN+U can choose the wrong magnetic order, or give one to a crystal that really has none."], "caution": "Some of these results are doubtful; see the notes after them.", "structure": {"cell": {"a": 8.418}, "sites": [["Ra", "8c", 0.25, 0.25, 0.25], ["Cr", "4a", 0, 0, 0], ["U", "4b", 0.5, 0.5, 0.5], ["O", "24e", 0.2429, 0, 0]], "relaxed_in": "r²SCAN+U (U = 1 eV on Cr and 1 eV on uranium)", "starting_structure": "a guess, made by putting other elements into another crystal's structure, with its cell estimated from like compounds, by learned potentials and a fit to DFT's volumes"}, "values": {"electron_mass_mₑ": 2.3, "electron_density_of_states_mass_mₑ": 5.4, "effective_density_of_conduction_states_at_300_K_per_cm3": 3.2e+20, "conduction_bottom_at": "L", "distance_to_the_next_conduction_band_of_its_spin_eV": 0.0, "distance_to_the_conduction_bottom_of_the_other_spin_eV": 0.16, "hole_mass_mₑ": "over 50", "hole_density_of_states_mass_mₑ": 29, "effective_density_of_valence_states_at_300_K_per_cm3": 3.9e+21, "valence_top_at": "W", "distance_to_the_next_valence_band_of_its_spin_eV": 0.97, "distance_to_the_valence_top_of_the_other_spin_eV": 0.24}, "ground_state": {"method": "r²SCAN+U", "program": "dft", "energy_above_hull_meV_per_atom": 0, "magnetic_order": "ferrimagnetic", "kind_of_order_is_decided_in_this_method": false}, "notes_on_the_results": {"notes": ["Two bands of one spin meet at the conduction bottom, to within 5 meV.", "Holes, whose edge lies at W: 120 mₑ in all directions. Their density-of-states mass, that of one band with both spins which would hold as many carriers as all their valleys do, is 29.1 mₑ. At the edge's own wavevector, the next band of its spin lies 1.01 eV lower. Among the states within 0.1 eV of the edge, that vertical distance falls to about 0.97 eV. The other spin's edge lies about 0.24 eV lower.", "The remaining notes are on the crystal's structure and ground state.", "The magnetic order is undecided, since the lowest states are too close to rank with confidence.", "The gap depends on the order: in r²SCAN+U and on the same k-points, another state, with opposed spins and no net moment, has a gap that is 0.30 eV narrower."], "on_the_method": {"known_error": "We have no test on magnets or on bands as narrow as its holes', whose masses depend strongly on the functional and the U, and whose real carriers often hop as small polarons."}}, "run_times": {"this_property": ["r²SCAN+U single point with band energies (10 atoms, 432 k-points, bands at 20 k-points, spin-polarised): 46 s on 4 vCPUs (Intel Xeon).", "r²SCAN+U single point with band energies, 4 runs (10 atoms, 432 k-points, spin-polarised): from 18 s (bands at 124 k-points) to 51 s (bands at 256 k-points) on 16 vCPUs (Intel Xeon), summing to 2.7 min.", "BoltzTraP2, band interpolation and Boltzmann transport (10 atoms, 14 bands, 360 irreducible k-points): 9 s on 4 vCPUs (AMD EPYC).", "Together these used 46 vCPU-minutes."]}}